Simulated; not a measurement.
{"material": "VB on O-terminated diamond(110)", "family": "contacts to diamond", "design": {"semiconductor": "diamond", "face": "(110)", "contact": "VB", "termination": "O"}, "name": "VB on O-terminated diamond(110)", "semiconductor": "diamond", "semiconductor_face": "(110)", "contact": "VB", "contact_structure": "relaxed from COD 2107291", "contact_space_group": "Cmcm", "spin": "none, so any magnetic order is left out", "terminating_element": "O", "segregated_element": null, "method": "Periodic cells of alternating semiconductor and contact, each with two interfaces and its own orientation of the contact, which takes the strain. The learned potential PET-MAD chose each cell's endings and arrangement. Our DFT code then relaxed all but the semiconductor's middle in r²SCAN (PAW, 480 eV). A barrier joins r²SCAN's Fermi level to the bulk's HSE06 band edges through the electrostatic potential in that middle, with spin–orbit coupling in the valence edge. It and the interface energy are means of the cell's two interfaces. The interface energy is against the bulk semiconductor and the strained contact, whose strain energy is the learned potential's, at the chemical potentials given, which are in the middle of any range that is left free, and against the pure element for any added atoms. That with no reservoir has each cell at the potentials that favour it least, of those that the two crystals allow. A relaxation has settled once its forces are under 0.12 eV/Å and the next step promises under 0.03 eV, or once they are under 0.35 eV/Å and two steps have gained under 0.03 eV.", "check_against_measurements": {"summary": "This method failed its comparison with measurements on such contacts. Against published hole barriers of 38 contacts on bare or terminated diamond, it was 0.62 eV off (root mean square), and 0.31 eV too high on average. The difference between two contacts or terminations was 0.66 eV off, which ties with the 0.67 eV of predicting none. Compounds and interface energies are unchecked. That comparison came before terminated faces were made to keep their order, and a rerun of most of those cases was no better. The calculated gap is 5.30 eV, against a measured 5.47 (as quoted by Baumann and Nemanich, Journal of Applied Physics 83, 2072, 1998). So these values are this method's, and aren't known to be a real contact's.", "properties": {}}, "notes": ["the interface energy includes the added atoms' binding, against their own gas or crystal, so it can be negative", "every interface is clean and at 0 K; the search lets the outer 3 to 4 Å of each crystal mix, which for a reactive metal can take up most or all of the contact, as that may be only 11 Å thick", "the search is short and can miss the lowest arrangement, and the barriers have no image lowering or band bending", "the k-mesh is shifted to leave out the zone's centre, so states at a band's very edge aren't sampled; a negative barrier means that the Fermi level lies in the band, and its size is rough", "VASP supplied the band edges' small steps from the k-mesh to the true extrema, and the spin–orbit shift", "each face has one terminating atom for each of its outer atoms, and the search favoured arrangements that keep that layer on it under the contact"], "caution": "Some of these results are doubtful; see the notes after them.", "electron_barrier_eV": 2.88, "hole_barrier_eV": 2.42, "hse06_band_gap_eV": 5.3, "interface_energy_J_per_m2": -1.44, "interface_energy_with_no_reservoir_J_per_m2": -0.28, "values_are": "means over the cells", "cells_without_a_result": 0, "barrier_standard_error_eV": 0.37, "barrier_standard_error_is": "from the 0.52 eV by which such a contact's cells usually scatter", "chemical_potentials_against_the_elements_eV": {"C": 0.0, "V": -0.92, "B": -0.92}, "cells": [{"contact_face": "(110)", "contact_strains_percent": [-1.7, -3.9], "area_angstrom2": 35.9, "formula": "C120B24O16V30", "electron_barrier_eV": 2.71, "hole_barrier_eV": 2.58, "interface_energy_J_per_m2": -1.46, "k_mesh": [6, 4, 1], "largest_force_eV_per_angstrom": 0.348, "relaxation_settled": true, "thickest_mixed_layer_angstrom": 0.0, "contact_atoms": 54, "contact_atoms_over_3.6_angstrom_from_the_semiconductors": 42, "structure_from_the_learned_potential": {"lattice_angstrom": [[5.035, 0.0, 0.0], [0.0, 7.121, 0.0], [1.891, 3.434, 34.763]], "species": ["V", "V", "V", "B", "B", "B", "B", "B", "B", "V", "V", "V", "V", "V", "V", "O", "O", "O", "O", "O", "O", "O", "O", "C", "C", "C", "C", "C", "C", "C", "C", "C", "C", "C", "C", "C", "C", "C", "C", "C", "C", "C", "C", "C", "C", "C", "C", "C", "C", "C", "C", "C", "C", "C", "C", "C", "C", "C", "C", "C", "C", "C", "C", "C", "C", "C", "C", "C", "C", "C", "C", "C", "C", "C", "C", "C", "C", "C", "C", "C", "C", "C", "C", "C", "C", "C", "C", "C", "C", "C", "C", "C", "C", "C", "C", "C", "C", "C", "C", "C", "C", "C", "C", "C", "C", "C", "C", "C", "C", "C", "C", "C", "C", "C", "C", "C", "C", "C", "C", "C", "C", "C", "C", "C", "C", "C", "C", "C", "C", "C", "C", "C", "C", "C", "C", "C", "C", "C", "C", "C", "C", "C", "C", "O", "O", "O", "O", "O", "O", "O", "O", "V", "V", "V", "V", "V", "V", "B", "B", "B", "B", "B", "B", "V", "V", "V", "V", "V", "V", "B", "B", "B", "B", "B", "B", "V", "V", "V", "V", "V", "V", "B", "B", "B", "B", "B", "B", "V", "V", "V"], "cartesian_positions_angstrom": [[0.924, 5.852, -13.488], [2.618, 3.448, -13.439], [4.26, 1.106, -13.434], [4.317, 4.666, -12.684], [2.561, 7.049, -12.605], [0.971, 2.282, -12.564], [2.664, 5.293, -12.324], [4.43, 2.95, -12.304], [1.004, 0.588, -12.29], [4.246, 6.513, -11.47], [1.101, 4.033, -11.102], [1.488, 6.294, -10.774], [3.642, 4.175, -10.754], [2.552, 1.586, -10.704], [0.02, 1.636, -10.578], [2.428, 3.316, -9.723], [0.033, 7.002, -9.692], [4.989, 3.342, -9.675], [2.627, 7.013, -9.583], [1.223, 5.156, -9.317], [3.766, 5.207, -9.209], [1.28, 1.682, -9.155], [3.777, 1.698, -9.142], [5.017, 3.615, -8.188], [0.014, 0.058, -8.188], [2.492, 3.603, -8.185], [2.539, 0.08, -8.161], [1.245, 4.464, -8.154], [3.756, 4.448, -8.107], [1.27, 0.892, -8.077], [3.794, 0.896, -8.066], [5.033, 6.205, -6.96], [2.53, 6.213, -6.955], [2.515, 2.648, -6.944], [0.016, 2.657, -6.938], [1.266, 5.359, -6.926], [3.772, 5.341, -6.895], [1.263, 1.778, -6.87], [3.794, 1.793, -6.877], [5.044, 7.131, -5.668], [2.514, 3.567, -5.672], [2.525, 7.123, -5.665], [0.011, 3.566, -5.671], [1.258, 4.458, -5.667], [3.784, 4.445, -5.657], [3.782, 0.896, -5.641], [1.268, 0.891, -5.639], [0.003, 6.23, -4.41], [1.259, 5.345, -4.407], [2.521, 6.224, -4.406], [2.513, 2.67, -4.405], [-0.004, 2.666, -4.41], [3.782, 5.339, -4.405], [3.77, 1.779, -4.389], [1.256, 1.78, -4.394], [0.0, 0.0, -3.147], [3.777, 4.451, -3.147], [0.0, 3.561, -3.147], [3.777, 0.89, -3.147], [2.518, 0.0, -3.147], [1.259, 4.451, -3.147], [2.518, 3.561, -3.147], [1.259, 0.89, -3.147], [1.259, 1.78, -1.888], [0.0, 6.231, -1.888], [1.259, 5.341, -1.888], [0.0, 2.67, -1.888], [3.777, 1.78, -1.888], [2.518, 6.231, -1.888], [3.777, 5.341, -1.888], [2.518, 2.67, -1.888], [2.518, 3.561, -0.629], [1.259, 0.89, -0.629], [2.518, 0.0, -0.629], [1.259, 4.451, -0.629], [0.0, 3.561, -0.629], [3.777, 0.89, -0.629], [0.0, 0.0, -0.629], [3.777, 4.451, -0.629], [3.777, 5.341, 0.629], [2.518, 2.67, 0.629], [3.777, 1.78, 0.629], [2.518, 6.231, 0.629], [1.259, 5.341, 0.629], [0.0, 2.67, 0.629], [1.259, 1.78, 0.629], [0.0, 6.231, 0.629], [0.0, 0.0, 1.888], [3.777, 4.451, 1.888], [0.0, 3.561, 1.888], [3.777, 0.89, 1.888], [2.518, 0.0, 1.888], [1.259, 4.451, 1.888], [2.518, 3.561, 1.888], [1.259, 0.89, 1.888], [1.259, 1.78, 3.147], [0.0, 6.231, 3.147], [1.259, 5.341, 3.147], [0.0, 2.67, 3.147], [3.777, 1.78, 3.147], [2.518, 6.231, 3.147], [3.777, 5.341, 3.147], [2.518, 2.67, 3.147], [-0.002, 3.561, 4.4], [1.26, 0.891, 4.404], [2.523, 3.56, 4.4], [3.778, 4.45, 4.402], [2.518, 0.003, 4.403], [5.036, 0.007, 4.401], [1.26, 4.442, 4.404], [3.776, 0.891, 4.409], [-0.001, 2.672, 5.651], [1.256, 1.783, 5.663], [2.514, 2.674, 5.655], [2.522, 6.23, 5.654], [5.035, 6.229, 5.657], [3.775, 1.787, 5.667], [1.262, 5.35, 5.66], [3.778, 5.343, 5.663], [-0.004, 3.561, 6.896], [2.515, 3.564, 6.903], [2.519, 7.115, 6.907], [1.258, 0.875, 6.922], [5.038, 7.113, 6.918], [3.78, 0.876, 6.923], [1.252, 4.444, 6.917], [3.776, 4.447, 6.922], [0.004, 2.671, 8.126], [2.517, 2.662, 8.127], [2.516, 6.237, 8.153], [5.035, 6.218, 8.174], [1.262, 1.795, 8.185], [3.787, 1.793, 8.196], [3.766, 5.366, 8.205], [1.259, 5.366, 8.21], [2.506, 3.552, 9.318], [5.028, 3.563, 9.33], [2.525, 0.012, 9.363], [0.011, 7.109, 9.404], [3.757, 4.377, 9.414], [3.798, 0.839, 9.435], [1.264, 0.845, 9.439], [1.253, 4.392, 9.436], [2.52, 2.749, 10.395], [5.013, 2.768, 10.407], [2.523, 6.372, 10.461], [0.031, 6.428, 10.572], [3.66, 4.57, 10.83], [1.302, 1.109, 10.93], [1.227, 4.574, 10.954], [3.865, 1.136, 10.983], [1.239, 2.818, 11.83], [3.74, 2.877, 11.955], [2.644, 0.273, 12.007], [4.792, 5.278, 12.025], [0.158, 0.42, 12.363], [2.027, 5.069, 12.746], [0.242, 3.866, 13.545], [1.853, 1.504, 13.56], [3.623, 6.286, 13.579], [0.278, 2.174, 13.816], [3.723, 4.529, 13.858], [1.969, 6.915, 13.943], [2.023, 3.351, 14.69], [3.667, 1.011, 14.695], [0.325, 5.726, 14.742], [4.489, 3.327, 15.572], [1.101, 0.964, 15.568], [2.805, 5.697, 15.561], [2.786, 2.136, 16.387], [4.459, 6.889, 16.393], [1.114, 4.503, 16.395], [2.865, 0.416, 16.74], [4.55, 5.16, 16.757], [1.195, 2.786, 16.744], [1.173, 6.337, 17.599], [2.854, 3.963, 17.598], [4.532, 1.59, 17.599], [0.284, 3.928, 18.42], [1.966, 1.554, 18.42], [3.643, 6.302, 18.421], [3.624, 2.731, 19.262], [0.275, 0.354, 19.278], [1.944, 5.104, 19.276], [3.716, 1.003, 19.626], [0.353, 5.755, 19.632], [2.024, 3.389, 19.624], [2.039, 6.928, 20.45], [3.685, 4.565, 20.444], [0.334, 2.194, 20.458]]}, "structure_relaxed_in_r2scan": {"lattice_angstrom": [[5.035, 0.0, 0.0], [0.0, 7.121, 0.0], [1.779, 3.361, 34.805]], "species": ["V", "V", "V", "B", "B", "B", "B", "B", "B", "V", "V", "V", "V", "V", "V", "O", "O", "O", "O", "O", "O", "O", "O", "C", "C", "C", "C", "C", "C", "C", "C", "C", "C", "C", "C", "C", "C", "C", "C", "C", "C", "C", "C", "C", "C", "C", "C", "C", "C", "C", "C", "C", "C", "C", "C", "C", "C", "C", "C", "C", "C", "C", "C", "C", "C", "C", "C", "C", "C", "C", "C", "C", "C", "C", "C", "C", "C", "C", "C", "C", "C", "C", "C", "C", "C", "C", "C", "C", "C", "C", "C", "C", "C", "C", "C", "C", "C", "C", "C", "C", "C", "C", "C", "C", "C", "C", "C", "C", "C", "C", "C", "C", "C", "C", "C", "C", "C", "C", "C", "C", "C", "C", "C", "C", "C", "C", "C", "C", "C", "C", "C", "C", "C", "C", "C", "C", "C", "C", "C", "C", "C", "C", "C", "O", "O", "O", "O", "O", "O", "O", "O", "V", "V", "V", "V", "V", "V", "B", "B", "B", "B", "B", "B", "V", "V", "V", "V", "V", "V", "B", "B", "B", "B", "B", "B", "V", "V", "V", "V", "V", "V", "B", "B", "B", "B", "B", "B", "V", "V", "V"], "cartesian_positions_angstrom": [[0.961, 5.878, -13.507], [2.66, 3.478, -13.484], [4.304, 1.125, -13.462], [4.347, 4.678, -12.699], [2.602, 7.06, -12.602], [1.017, 2.293, -12.542], [2.697, 5.299, -12.345], [4.483, 2.976, -12.333], [1.029, 0.608, -12.279], [4.309, 6.488, -11.555], [1.108, 4.074, -11.073], [1.55, 6.289, -10.792], [3.652, 4.196, -10.751], [2.57, 1.542, -10.67], [0.014, 1.652, -10.557], [2.44, 3.323, -9.698], [0.032, 7.008, -9.736], [4.989, 3.353, -9.67], [2.635, 7.021, -9.55], [1.222, 5.17, -9.302], [3.772, 5.216, -9.199], [1.283, 1.677, -9.149], [3.774, 1.708, -9.124], [5.03, 3.606, -8.189], [0.006, 0.044, -8.19], [2.498, 3.597, -8.196], [2.538, 0.07, -8.158], [1.257, 4.465, -8.157], [3.766, 4.444, -8.12], [1.263, 0.882, -8.074], [3.795, 0.896, -8.06], [5.033, 6.2, -6.967], [2.52, 6.213, -6.955], [2.507, 2.651, -6.952], [0.004, 2.651, -6.942], [1.26, 5.345, -6.919], [3.771, 5.332, -6.896], [1.255, 1.773, -6.871], [3.78, 1.785, -6.868], [5.029, 7.12, -5.676], [2.515, 3.56, -5.674], [2.516, 7.12, -5.672], [-0.0, 3.565, -5.674], [1.259, 4.451, -5.664], [3.775, 4.451, -5.652], [3.774, 0.894, -5.635], [1.253, 0.887, -5.637], [-0.005, 6.223, -4.412], [1.256, 5.339, -4.407], [2.513, 6.229, -4.408], [2.517, 2.663, -4.406], [0.001, 2.665, -4.407], [3.769, 5.339, -4.403], [3.778, 1.78, -4.392], [1.258, 1.778, -4.394], [0.0, 0.0, -3.147], [3.777, 4.451, -3.147], [0.0, 3.561, -3.147], [3.777, 0.89, -3.147], [2.518, 0.0, -3.147], [1.259, 4.451, -3.147], [2.518, 3.561, -3.147], [1.259, 0.89, -3.147], [1.259, 1.78, -1.888], [0.0, 6.231, -1.888], [1.259, 5.341, -1.888], [0.0, 2.67, -1.888], [3.777, 1.78, -1.888], [2.518, 6.231, -1.888], [3.777, 5.341, -1.888], [2.518, 2.67, -1.888], [2.518, 3.561, -0.629], [1.259, 0.89, -0.629], [2.518, 0.0, -0.629], [1.259, 4.451, -0.629], [0.0, 3.561, -0.629], [3.777, 0.89, -0.629], [0.0, 0.0, -0.629], [3.777, 4.451, -0.629], [3.777, 5.341, 0.629], [2.518, 2.67, 0.629], [3.777, 1.78, 0.629], [2.518, 6.231, 0.629], [1.259, 5.341, 0.629], [0.0, 2.67, 0.629], [1.259, 1.78, 0.629], [0.0, 6.231, 0.629], [0.0, 0.0, 1.888], [3.777, 4.451, 1.888], [0.0, 3.561, 1.888], [3.777, 0.89, 1.888], [2.518, 0.0, 1.888], [1.259, 4.451, 1.888], [2.518, 3.561, 1.888], [1.259, 0.89, 1.888], [1.259, 1.78, 3.147], [0.0, 6.231, 3.147], [1.259, 5.341, 3.147], [0.0, 2.67, 3.147], [3.777, 1.78, 3.147], [2.518, 6.231, 3.147], [3.777, 5.341, 3.147], [2.518, 2.67, 3.147], [-0.001, 3.563, 4.4], [1.259, 0.888, 4.407], [2.519, 3.559, 4.4], [3.775, 4.451, 4.406], [2.518, -0.001, 4.403], [5.034, 0.003, 4.405], [1.26, 4.449, 4.408], [3.775, 0.89, 4.408], [-0.001, 2.674, 5.651], [1.255, 1.78, 5.666], [2.513, 2.672, 5.652], [2.518, 6.236, 5.66], [5.036, 6.233, 5.661], [3.775, 1.782, 5.669], [1.26, 5.345, 5.671], [3.776, 5.346, 5.665], [-0.002, 3.562, 6.9], [2.517, 3.557, 6.901], [2.514, 7.116, 6.917], [1.256, 0.882, 6.935], [5.034, 7.116, 6.924], [3.775, 0.883, 6.937], [1.259, 4.448, 6.933], [3.774, 4.452, 6.926], [0.005, 2.672, 8.131], [2.507, 2.662, 8.132], [2.519, 6.238, 8.162], [5.029, 6.23, 8.182], [1.253, 1.791, 8.207], [3.783, 1.8, 8.211], [3.77, 5.36, 8.211], [1.256, 5.372, 8.224], [2.497, 3.553, 9.322], [5.029, 3.567, 9.334], [2.524, 0.005, 9.383], [-0.002, 7.104, 9.423], [3.754, 4.381, 9.415], [3.792, 0.85, 9.455], [1.259, 0.839, 9.453], [1.253, 4.405, 9.448], [2.514, 2.74, 10.384], [5.01, 2.77, 10.408], [2.521, 6.352, 10.461], [0.033, 6.4, 10.566], [3.656, 4.551, 10.81], [1.3, 1.094, 10.932], [1.22, 4.559, 10.995], [3.852, 1.122, 10.957], [1.241, 2.796, 11.818], [3.72, 2.905, 11.929], [2.64, 0.251, 12.012], [4.742, 5.28, 12.054], [0.147, 0.374, 12.335], [1.985, 5.081, 12.813], [0.228, 3.84, 13.54], [1.811, 1.473, 13.593], [3.595, 6.27, 13.606], [0.24, 2.155, 13.804], [3.691, 4.509, 13.863], [1.946, 6.892, 13.96], [1.989, 3.323, 14.722], [3.633, 0.97, 14.744], [0.296, 5.692, 14.767], [4.442, 3.288, 15.575], [1.051, 0.922, 15.579], [2.767, 5.661, 15.58], [2.741, 2.098, 16.415], [4.412, 6.848, 16.42], [1.067, 4.464, 16.419], [2.821, 0.38, 16.767], [4.508, 5.122, 16.773], [1.15, 2.752, 16.762], [1.131, 6.299, 17.626], [2.808, 3.927, 17.625], [4.483, 1.554, 17.627], [0.228, 3.882, 18.441], [1.906, 1.51, 18.44], [3.59, 6.256, 18.439], [3.564, 2.687, 19.293], [0.216, 0.308, 19.299], [1.887, 5.058, 19.304], [3.66, 0.962, 19.646], [0.296, 5.711, 19.651], [1.97, 3.346, 19.647], [1.986, 6.887, 20.488], [3.63, 4.521, 20.492], [0.269, 2.148, 20.486]]}}, {"contact_face": "(110)", "contact_strains_percent": [4.3, 1.9], "area_angstrom2": 26.9, "formula": "C84B16O12V20", "electron_barrier_eV": 3.04, "hole_barrier_eV": 2.26, "interface_energy_J_per_m2": -1.43, "rough_electron_barriers_at_the_semiconductors_upper_and_lower_faces_from_the_field_in_its_middle_eV": [3.1, 2.97], "k_mesh": [6, 4, 1], "largest_force_eV_per_angstrom": 0.295, "relaxation_settled": true, "thickest_mixed_layer_angstrom": 0.0, "contact_atoms": 36, "contact_atoms_over_3.6_angstrom_from_the_semiconductors": 29, "structure_from_the_learned_potential": {"lattice_angstrom": [[2.518, 3.561, 0.0], [-5.035, 3.561, 0.0], [-2.262, -0.383, 33.048]], "species": ["V", "V", "B", "B", "B", "B", "V", "V", "V", "V", "O", "O", "O", "O", "O", "O", "C", "C", "C", "C", "C", "C", "C", "C", "C", "C", "C", "C", "C", "C", "C", "C", "C", "C", "C", "C", "C", "C", "C", "C", "C", "C", "C", "C", "C", "C", "C", "C", "C", "C", "C", "C", "C", "C", "C", "C", "C", "C", "C", "C", "C", "C", "C", "C", "C", "C", "C", "C", "C", "C", "C", "C", "C", "C", "C", "C", "C", "C", "C", "C", "C", "C", "C", "C", "C", "C", "C", "C", "C", "C", "C", "C", "C", "C", "C", "C", "C", "C", "C", "C", "O", "O", "O", "O", "O", "O", "V", "V", "V", "V", "B", "B", "B", "B", "V", "V", "V", "V", "B", "B", "B", "B", "V", "V", "V", "V", "B", "B", "B", "B", "V", "V"], "cartesian_positions_angstrom": [[1.284, 2.211, -12.009], [-1.25, 4.005, -11.992], [-2.499, 2.21, -11.242], [0.024, 0.413, -11.192], [0.722, 4.092, -10.988], [-1.808, 5.863, -10.805], [-0.595, 2.248, -10.076], [-3.087, 4.003, -9.924], [-0.444, 4.861, -9.301], [1.72, 3.139, -9.296], [-1.256, 1.344, -8.408], [0.04, 3.128, -8.379], [-3.56, 5.059, -8.347], [-2.742, 2.947, -8.332], [-2.343, 6.948, -7.823], [-1.426, 4.615, -7.829], [-1.245, 1.808, -7.011], [0.007, 2.649, -7.002], [-3.736, 5.375, -6.957], [-2.542, 2.635, -6.952], [-1.267, 5.346, -6.745], [-2.489, 6.217, -6.736], [0.012, 3.571, -5.704], [1.269, 4.442, -5.707], [-2.515, 3.569, -5.695], [-3.773, 4.435, -5.698], [-1.249, 4.431, -5.597], [0.0, 0.011, -5.59], [0.008, 2.661, -4.429], [-1.264, 1.784, -4.43], [-2.517, 2.666, -4.416], [1.267, 1.783, -4.419], [-1.251, 5.333, -4.37], [-2.516, 6.234, -4.362], [-2.518, 3.561, -3.147], [-1.259, 4.451, -3.147], [-2.518, 7.121, -3.147], [-3.777, 4.451, -3.147], [0.0, 3.561, -3.147], [-1.259, 0.89, -3.147], [-1.259, 5.341, -1.888], [-2.518, 2.67, -1.888], [-3.777, 5.341, -1.888], [-2.518, 6.231, -1.888], [-1.259, 1.78, -1.888], [0.0, 2.67, -1.888], [-2.518, 3.561, -0.629], [-1.259, 4.451, -0.629], [-2.518, 7.121, -0.629], [-3.777, 4.451, -0.629], [0.0, 3.561, -0.629], [1.259, 4.451, -0.629], [-1.259, 5.341, 0.629], [-2.518, 2.67, 0.629], [-3.777, 5.341, 0.629], [-2.518, 6.231, 0.629], [-1.259, 1.78, 0.629], [0.0, 2.67, 0.629], [-2.518, 3.561, 1.888], [-1.259, 4.451, 1.888], [-2.518, 7.121, 1.888], [-3.777, 4.451, 1.888], [0.0, 3.561, 1.888], [1.259, 4.451, 1.888], [-1.259, 5.341, 3.147], [-2.518, 2.67, 3.147], [-3.777, 5.341, 3.147], [-2.518, 6.231, 3.147], [-1.259, 1.78, 3.147], [0.0, 2.67, 3.147], [2.521, 3.561, 4.397], [1.262, 4.455, 4.399], [-3.773, 4.451, 4.411], [-1.252, 4.454, 4.4], [0.006, 3.563, 4.406], [-2.512, 3.563, 4.409], [-1.254, 5.34, 5.653], [-1.255, 1.786, 5.653], [-2.516, 6.231, 5.648], [1.26, 1.784, 5.672], [-2.516, 2.67, 5.67], [0.007, 2.671, 5.675], [-1.261, 0.903, 6.896], [-1.249, 4.454, 6.909], [-2.524, 7.119, 6.891], [0.009, 3.568, 6.937], [-3.781, 4.443, 6.943], [-2.517, 3.573, 6.948], [-2.516, 6.214, 8.122], [-1.249, 5.346, 8.133], [-1.27, 1.805, 8.144], [-2.517, 2.672, 8.22], [0.004, 2.649, 8.235], [1.256, 1.782, 8.227], [2.49, 3.552, 9.299], [1.252, 4.447, 9.301], [-1.244, 4.472, 9.364], [-0.001, 3.613, 9.455], [-3.813, 4.391, 9.53], [-2.496, 3.642, 9.547], [-1.14, 5.299, 10.4], [-2.815, 6.417, 10.406], [-1.138, 1.573, 10.469], [-4.036, 4.744, 10.932], [-2.3, 3.38, 11.0], [0.089, 3.425, 11.034], [-0.064, 5.267, 11.788], [2.04, 3.868, 11.836], [-2.9, 4.465, 12.494], [-0.358, 2.721, 12.809], [-1.644, 6.234, 13.347], [0.879, 4.465, 13.563], [-0.945, 4.594, 13.764], [1.608, 2.792, 13.771], [-2.218, 2.786, 14.574], [0.335, 0.987, 14.584], [0.281, 3.622, 15.464], [-2.239, 5.396, 15.412], [-1.003, 1.804, 16.241], [-3.52, 3.583, 16.231], [2.227, 3.697, 16.592], [-0.295, 5.48, 16.59], [0.943, 1.882, 17.396], [-1.58, 3.662, 17.392], [0.91, 4.506, 18.236], [-1.613, 6.286, 18.231], [-0.375, 2.687, 19.037], [-2.898, 4.47, 19.037], [0.334, 1.024, 19.399], [-2.184, 2.807, 19.388], [1.568, 2.772, 20.215], [-0.942, 4.554, 20.164]]}, "structure_relaxed_in_r2scan": {"lattice_angstrom": [[2.518, 3.561, 0.0], [-5.035, 3.561, 0.0], [-2.223, -0.354, 33.161]], "species": ["V", "V", "B", "B", "B", "B", "V", "V", "V", "V", "O", "O", "O", "O", "O", "O", "C", "C", "C", "C", "C", "C", "C", "C", "C", "C", "C", "C", "C", "C", "C", "C", "C", "C", "C", "C", "C", "C", "C", "C", "C", "C", "C", "C", "C", "C", "C", "C", "C", "C", "C", "C", "C", "C", "C", "C", "C", "C", "C", "C", "C", "C", "C", "C", "C", "C", "C", "C", "C", "C", "C", "C", "C", "C", "C", "C", "C", "C", "C", "C", "C", "C", "C", "C", "C", "C", "C", "C", "C", "C", "C", "C", "C", "C", "C", "C", "C", "C", "C", "C", "O", "O", "O", "O", "O", "O", "V", "V", "V", "V", "B", "B", "B", "B", "V", "V", "V", "V", "B", "B", "B", "B", "V", "V", "V", "V", "B", "B", "B", "B", "V", "V"], "cartesian_positions_angstrom": [[1.291, 2.23, -12.004], [-1.248, 4.02, -11.981], [-2.505, 2.224, -11.236], [0.029, 0.427, -11.164], [0.718, 4.105, -10.985], [-1.809, 5.871, -10.812], [-0.608, 2.267, -10.067], [-3.1, 4.015, -9.863], [-0.442, 4.87, -9.302], [1.715, 3.138, -9.303], [-1.263, 1.348, -8.404], [0.037, 3.137, -8.388], [-3.558, 5.069, -8.33], [-2.742, 2.941, -8.319], [-2.371, 6.969, -7.805], [-1.421, 4.603, -7.812], [-1.249, 1.805, -7.006], [-0.004, 2.648, -7.0], [-3.745, 5.374, -6.947], [-2.548, 2.634, -6.944], [-1.278, 5.349, -6.738], [-2.505, 6.221, -6.732], [-0.004, 3.568, -5.714], [1.254, 4.441, -5.712], [-2.518, 3.572, -5.691], [-3.779, 4.436, -5.692], [-1.255, 4.437, -5.595], [-0.01, 0.016, -5.592], [0.004, 2.663, -4.435], [-1.267, 1.788, -4.437], [-2.526, 2.665, -4.417], [1.26, 1.782, -4.418], [-1.261, 5.335, -4.37], [-2.525, 6.237, -4.37], [-2.518, 3.561, -3.147], [-1.259, 4.451, -3.147], [-2.518, 7.121, -3.147], [-3.777, 4.451, -3.147], [0.0, 3.561, -3.147], [-1.259, 0.89, -3.147], [-1.259, 5.341, -1.888], [-2.518, 2.67, -1.888], [-3.777, 5.341, -1.888], [-2.518, 6.231, -1.888], [-1.259, 1.78, -1.888], [0.0, 2.67, -1.888], [-2.518, 3.561, -0.629], [-1.259, 4.451, -0.629], [-2.518, 7.121, -0.629], [-3.777, 4.451, -0.629], [0.0, 3.561, -0.629], [1.259, 4.451, -0.629], [-1.259, 5.341, 0.629], [-2.518, 2.67, 0.629], [-3.777, 5.341, 0.629], [-2.518, 6.231, 0.629], [-1.259, 1.78, 0.629], [0.0, 2.67, 0.629], [-2.518, 3.561, 1.888], [-1.259, 4.451, 1.888], [-2.518, 7.121, 1.888], [-3.777, 4.451, 1.888], [0.0, 3.561, 1.888], [1.259, 4.451, 1.888], [-1.259, 5.341, 3.147], [-2.518, 2.67, 3.147], [-3.777, 5.341, 3.147], [-2.518, 6.231, 3.147], [-1.259, 1.78, 3.147], [0.0, 2.67, 3.147], [2.51, 3.555, 4.406], [1.253, 4.451, 4.398], [-3.784, 4.446, 4.413], [-1.263, 4.458, 4.41], [-0.006, 3.564, 4.397], [-2.52, 3.564, 4.411], [-1.268, 5.338, 5.669], [-1.273, 1.781, 5.65], [-2.527, 6.229, 5.667], [1.249, 1.775, 5.678], [-2.532, 2.673, 5.679], [-0.01, 2.664, 5.648], [-1.278, 0.896, 6.901], [-1.266, 4.447, 6.924], [-2.536, 7.118, 6.915], [-0.007, 3.557, 6.89], [-3.788, 4.437, 6.959], [-2.529, 3.564, 6.963], [-2.53, 6.209, 8.156], [-1.26, 5.348, 8.159], [-1.28, 1.804, 8.138], [-2.525, 2.669, 8.25], [-0.01, 2.654, 8.185], [1.245, 1.78, 8.239], [2.478, 3.555, 9.342], [1.237, 4.442, 9.329], [-1.228, 4.443, 9.414], [-0.009, 3.625, 9.268], [-3.823, 4.392, 9.555], [-2.507, 3.63, 9.573], [-1.132, 5.233, 10.474], [-2.827, 6.463, 10.466], [-1.156, 1.59, 10.479], [-4.029, 4.769, 10.953], [-2.314, 3.377, 11.022], [0.176, 3.504, 11.484], [-0.036, 5.323, 11.9], [2.068, 3.935, 11.929], [-2.804, 4.58, 12.468], [-0.285, 2.787, 13.04], [-1.577, 6.321, 13.479], [0.958, 4.561, 13.736], [-0.874, 4.69, 13.905], [1.691, 2.886, 13.91], [-2.169, 2.869, 14.727], [0.411, 1.056, 14.741], [0.347, 3.694, 15.621], [-2.18, 5.469, 15.541], [-0.944, 1.87, 16.378], [-3.463, 3.648, 16.374], [2.289, 3.767, 16.729], [-0.235, 5.554, 16.724], [1.004, 1.949, 17.533], [-1.522, 3.727, 17.53], [0.963, 4.566, 18.371], [-1.559, 6.345, 18.368], [-0.325, 2.743, 19.167], [-2.845, 4.526, 19.172], [0.388, 1.088, 19.528], [-2.128, 2.871, 19.518], [1.618, 2.834, 20.346], [-0.886, 4.611, 20.286]]}}], "notes_on_the_results": {"notes": ["in cell 2 some or most of the terminating atoms have left the carbon, so the face is no longer as it's named", "the search could add or remove atoms at the chemical potentials given, as if from a reservoir, and the interface energy includes what that gained; had the two crystals been their only source, with pure elements left over, the same cells would give −0.28 J/m², or less if those elements reacted in turn"]}, "run_times": ["structure search with the learned potential PET-MAD, 8 runs (132 to 264 atoms): 873 to 2,472 s each on 16 vCPUs (AMD EPYC, Intel Xeon).", "r²SCAN relaxation in our DFT code, 2 runs (132 to 190 atoms): 171 to 513 s each on 16 vCPUs (AMD EPYC).", "r²SCAN single point in our DFT code, 2 runs (132 to 190 atoms): 278 to 642 s each on 16 vCPUs (AMD EPYC)."]}